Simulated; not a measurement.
{"formula": "Y4Ru2CuZn", "space_group": "R-3m", "property": "Mössbauer parameters", "of": {"nucleus": "99Ru"}, "method": {"name": "r²SCAN", "program": "dft", "known_error": "In our tests its isomer shifts missed 11 measured ones by 0.06 mm/s on average, of a range of 1.9."}, "notes": ["The parameters are for atoms at rest. Velocities are for the γ ray of 89.4 keV. The coupling is eQVzz, for the excited level's tabulated quadrupole moment Q of +231 mb (Stone, IAEA, INDC(NDS)-0833, 2021).", "The isomer shift is against Ru metal, from the density at the nucleus by a straight line that is fitted to the measured shifts of 11 sites. Four of those are complex ions, which we calculated in salts of our own choice. We haven't compared this nucleus's calculated couplings with measured ones."], "values": {"sites": {"Ru": {"isomer_shift_mm_per_s": 0.08, "quadrupole_coupling_mm_per_s": -0.01, "Vzz_1e21_V_per_m2": -0.115, "asymmetry": 0, "Vzz_axis": "along c (towards a neighbouring Y)"}}}, "structure": {"cell": {"a": 4.872, "c": 23.876}, "sites": [["Y", "6c", 0, 0, 0.1235], ["Y", "6c", 0, 0, 0.3736], ["Ru", "6c", 0, 0, 0.2493], ["Cu", "3a", 0, 0, 0], ["Zn", "3b", 0, 0, 0.5]], "relaxed_in": "r²SCAN", "starting_structure": "a calculated one from the Alexandria database"}, "ground_state": {"method": "r²SCAN", "program": "dft", "energy_above_hull_meV_per_atom": 21, "magnetic_order": "none"}, "notes_on_the_results": {"notes": ["By Löwdin's projections, Ru's d orbitals hold 7.61 electrons, and dxy + dx²−y² − (dxz + dyz)/2 − dz² is 0.00, with z along the axis of Vzz. These counts move charge from anions to cations, so they compare only between sites with like neighbours, and to about 0.03 electron. A positive imbalance makes Vzz more positive, but uneven p orbitals, which aren't counted, often outweigh it."]}, "run_times": {"this_property": ["r²SCAN single point with electric field gradients, 2 runs (8 atoms): 10 s (1,323 k-points) and 16 s (2,916 k-points) on 16 vCPUs (AMD EPYC).", "r²SCAN single point (8 atoms, 500 k-points): 21 s on 4 vCPUs (AMD EPYC).", "Together these used 8.3 vCPU-minutes."]}}